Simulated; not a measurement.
{"formula": "YTa3O9", "space_group": "P2_1/m", "property": "infrared spectrum", "method": {"name": "r²SCAN, from the harmonic vibrations at Γ and the Born charges", "program": "dft", "known_error": "In our tests of r²SCAN on 200 measured infrared and Raman lines of 41 crystals, half of the frequencies were within 1.6% and nine in ten within 7%, soft ones worst, but no intensity was compared with a measurement."}, "notes": ["By symmetry, the optical modes are 20Ag + 16Bg, seen in Raman spectra alone; and 18Au + 21Bu, seen in infrared spectra alone.", "The lines are at their harmonic, transverse frequencies, and a negative one is imaginary. Stability away from Γ wasn't calculated. Intensities are areas, averaged over directions and for a mole of the formula as it's written. A relative one has the largest as 100, and is null where symmetry forbids the line. Brackets give the direction of the field that is absorbed. Only the main shares of the kinetic energy are given. A line with no motion named may still stretch bonds.", "The values leave out spin–orbit coupling.", "The remaining notes are on the crystal's structure and ground state.", "In a wide-gap oxide of Ti, V, Nb, Ta, Mo or W, the gap in r²SCAN is typically 0 to 15% below the measured edge of absorption, by our tests."], "caution": "Some of these results are doubtful; see the notes after them.", "values": {"infrared_active_lines": 39, "strongest_line_cm-1": null, "as_calculated_for_the_unstable_structure": {"strongest_line_cm-1": 631, "its_intensity_km_per_mol": 1713, "total_intensity_km_per_mol": 21469, "highest_polar_longitudinal_frequency_cm-1": 945, "lines": [{"frequency_cm-1": -38, "symmetry": "Au (∥ b)", "relative_intensity": 29, "raman_active": false, "kinetic_energy": "Ta 93%"}, {"frequency_cm-1": 63, "symmetry": "Au (∥ b)", "relative_intensity": 0, "raman_active": false, "kinetic_energy": "Ta 91%"}, {"frequency_cm-1": 76, "symmetry": "Bg", "relative_intensity": null, "raman_active": true, "kinetic_energy": "Ta 97%"}, {"frequency_cm-1": 87, "symmetry": "Au (∥ b)", "relative_intensity": 0, "raman_active": false, "kinetic_energy": "Ta 90%"}, {"frequency_cm-1": 118, "symmetry": "Ag", "relative_intensity": null, "raman_active": true, "kinetic_energy": "Y 69%, Ta 26%"}, {"frequency_cm-1": 124, "symmetry": "Au (∥ b)", "relative_intensity": 90, "raman_active": false, "kinetic_energy": "Ta 56%, O 33%"}, {"frequency_cm-1": 132, "symmetry": "Bu (⊥ b)", "relative_intensity": 7, "raman_active": false, "kinetic_energy": "Ta 52%, Y 31%, O 17%"}, {"frequency_cm-1": 134, "symmetry": "Ag", "relative_intensity": null, "raman_active": true, "kinetic_energy": "Ta 73%, O 16%"}, {"frequency_cm-1": 137, "symmetry": "Bg", "relative_intensity": null, "raman_active": true, "kinetic_energy": "Ta 79%"}, {"frequency_cm-1": 146, "symmetry": "Bu (⊥ b)", "relative_intensity": 25, "raman_active": false, "kinetic_energy": "Ta 47%, Y 30%, O 22%"}, {"frequency_cm-1": 149, "symmetry": "Au (∥ b)", "relative_intensity": 42, "raman_active": false, "kinetic_energy": "Y 51%, Ta 30%, O 19%"}, {"frequency_cm-1": 161, "symmetry": "Bu (⊥ b)", "relative_intensity": 17, "raman_active": false, "kinetic_energy": "Ta 53%, Y 28%, O 19%"}, {"frequency_cm-1": 162, "symmetry": "Bu (⊥ b)", "relative_intensity": 31, "raman_active": false, "kinetic_energy": "Ta 52%, O 46%"}, {"frequency_cm-1": 167, "symmetry": "Au (∥ b)", "relative_intensity": 6, "raman_active": false, "kinetic_energy": "Ta 44%, O 39%, Y 16%"}, {"frequency_cm-1": 167, "symmetry": "Bg", "relative_intensity": null, "raman_active": true, "kinetic_energy": "Ta 68%, Y 24%"}, {"frequency_cm-1": 174, "symmetry": "Ag", "relative_intensity": null, "raman_active": true, "kinetic_energy": "Y 42%, Ta 41%, O 17%"}, {"frequency_cm-1": 191, "symmetry": "Ag", "relative_intensity": null, "raman_active": true, "kinetic_energy": "Y 48%, Ta 36%, O 17%"}, {"frequency_cm-1": 193, "symmetry": "Bu (⊥ b)", "relative_intensity": 95, "raman_active": false, "kinetic_energy": "O 59%, Y 32%"}, {"frequency_cm-1": 198, "symmetry": "Au (∥ b)", "relative_intensity": 17, "raman_active": false, "kinetic_energy": "Ta 53%, O 44%"}, {"frequency_cm-1": 207, "symmetry": "Bu (⊥ b)", "relative_intensity": 16, "raman_active": false, "kinetic_energy": "Ta 49%, O 39%"}, {"frequency_cm-1": 213, "symmetry": "Ag", "relative_intensity": null, "raman_active": true, "kinetic_energy": "O 71%, Ta 19%"}, {"frequency_cm-1": 224, "symmetry": "Bu (⊥ b)", "relative_intensity": 22, "raman_active": false, "kinetic_energy": "Ta 44%, O 36%, Y 20%"}, {"frequency_cm-1": 225, "symmetry": "Bg", "relative_intensity": null, "raman_active": true, "kinetic_energy": "Y 60%, Ta 23%, O 17%"}, {"frequency_cm-1": 232, "symmetry": "Ag", "relative_intensity": null, "raman_active": true, "kinetic_energy": "O 48%, Ta 38%"}, {"frequency_cm-1": 239, "symmetry": "Au (∥ b)", "relative_intensity": 56, "raman_active": false, "kinetic_energy": "O 85%"}, {"frequency_cm-1": 248, "symmetry": "Bu (⊥ b)", "relative_intensity": 24, "raman_active": false, "kinetic_energy": "O 89%"}, {"frequency_cm-1": 263, "symmetry": "Bg", "relative_intensity": null, "raman_active": true, "kinetic_energy": "O 86%"}, {"frequency_cm-1": 267, "symmetry": "Ag", "relative_intensity": null, "raman_active": true, "kinetic_energy": "O 86%"}, {"frequency_cm-1": 285, "symmetry": "Bu (⊥ b)", "relative_intensity": 34, "raman_active": false, "kinetic_energy": "O 91%"}, {"frequency_cm-1": 287, "symmetry": "Ag", "relative_intensity": null, "raman_active": true, "kinetic_energy": "O 91%"}, {"frequency_cm-1": 292, "symmetry": "Bg", "relative_intensity": null, "raman_active": true, "kinetic_energy": "O 97%"}, {"frequency_cm-1": 308, "symmetry": "Au (∥ b)", "relative_intensity": 3, "raman_active": false, "kinetic_energy": "O 96%"}, {"frequency_cm-1": 313, "symmetry": "Ag", "relative_intensity": null, "raman_active": true, "kinetic_energy": "O 95%"}, {"frequency_cm-1": 321, "symmetry": "Bu (⊥ b)", "relative_intensity": 20, "raman_active": false, "kinetic_energy": "O 65%, Ta 26%"}, {"frequency_cm-1": 325, "symmetry": "Bu (⊥ b)", "relative_intensity": 33, "raman_active": false, "kinetic_energy": "O 77%, Ta 22%"}, {"frequency_cm-1": 330, "symmetry": "Au (∥ b)", "relative_intensity": 66, "raman_active": false, "kinetic_energy": "O 80%, Ta 19%", "motion": "stretches Ta–O"}, {"frequency_cm-1": 342, "symmetry": "Bg", "relative_intensity": null, "raman_active": true, "kinetic_energy": "O 98%"}, {"frequency_cm-1": 345, "symmetry": "Bu (⊥ b)", "relative_intensity": 69, "raman_active": false, "kinetic_energy": "O 78%, Ta 21%"}, {"frequency_cm-1": 355, "symmetry": "Au (∥ b)", "relative_intensity": 1, "raman_active": false, "kinetic_energy": "O 79%, Ta 21%"}, {"frequency_cm-1": 358, "symmetry": "Ag", "relative_intensity": null, "raman_active": true, "kinetic_energy": "O 86%"}, {"frequency_cm-1": 366, "symmetry": "Ag", "relative_intensity": null, "raman_active": true, "kinetic_energy": "O 91%"}, {"frequency_cm-1": 367, "symmetry": "Bu (⊥ b)", "relative_intensity": 19, "raman_active": false, "kinetic_energy": "O 96%"}, {"frequency_cm-1": 371, "symmetry": "Bg", "relative_intensity": null, "raman_active": true, "kinetic_energy": "O 93%"}, {"frequency_cm-1": 386, "symmetry": "Au (∥ b)", "relative_intensity": 0, "raman_active": false, "kinetic_energy": "O 97%", "motion": "stretches Ta–O"}, {"frequency_cm-1": 388, "symmetry": "Ag", "relative_intensity": null, "raman_active": true, "kinetic_energy": "O 97%"}, {"frequency_cm-1": 399, "symmetry": "Bu (⊥ b)", "relative_intensity": 24, "raman_active": false, "kinetic_energy": "O 92%"}, {"frequency_cm-1": 404, "symmetry": "Ag", "relative_intensity": null, "raman_active": true, "kinetic_energy": "O 95%"}, {"frequency_cm-1": 406, "symmetry": "Bu (⊥ b)", "relative_intensity": 20, "raman_active": false, "kinetic_energy": "O 84%"}, {"frequency_cm-1": 424, "symmetry": "Bg", "relative_intensity": null, "raman_active": true, "kinetic_energy": "O 96%"}, {"frequency_cm-1": 430, "symmetry": "Ag", "relative_intensity": null, "raman_active": true, "kinetic_energy": "O 98%"}, {"frequency_cm-1": 446, "symmetry": "Bg", "relative_intensity": null, "raman_active": true, "kinetic_energy": "O 99%", "motion": "stretches Ta–O"}, {"frequency_cm-1": 447, "symmetry": "Bu (⊥ b)", "relative_intensity": 35, "raman_active": false, "kinetic_energy": "O 80%, Ta 19%"}, {"frequency_cm-1": 459, "symmetry": "Au (∥ b)", "relative_intensity": 71, "raman_active": false, "kinetic_energy": "O 97%", "motion": "stretches Ta–O"}, {"frequency_cm-1": 466, "symmetry": "Ag", "relative_intensity": null, "raman_active": true, "kinetic_energy": "O 98%", "motion": "stretches Ta–O"}, {"frequency_cm-1": 471, "symmetry": "Bu (⊥ b)", "relative_intensity": 9, "raman_active": false, "kinetic_energy": "O 94%"}, {"frequency_cm-1": 484, "symmetry": "Ag", "relative_intensity": null, "raman_active": true, "kinetic_energy": "O 99%"}, {"frequency_cm-1": 487, "symmetry": "Au (∥ b)", "relative_intensity": 6, "raman_active": false, "kinetic_energy": "O 97%", "motion": "stretches Ta–O"}, {"frequency_cm-1": 488, "symmetry": "Bu (⊥ b)", "relative_intensity": 26, "raman_active": false, "kinetic_energy": "O 93%"}, {"frequency_cm-1": 503, "symmetry": "Ag", "relative_intensity": null, "raman_active": true, "kinetic_energy": "O 98%"}, {"frequency_cm-1": 551, "symmetry": "Bg", "relative_intensity": null, "raman_active": true, "kinetic_energy": "O 99%", "motion": "stretches Ta–O"}, {"frequency_cm-1": 566, "symmetry": "Bu (⊥ b)", "relative_intensity": 43, "raman_active": false, "kinetic_energy": "O 93%"}, {"frequency_cm-1": 586, "symmetry": "Au (∥ b)", "relative_intensity": 44, "raman_active": false, "kinetic_energy": "O 99%", "motion": "stretches Ta–O"}, {"frequency_cm-1": 593, "symmetry": "Au (∥ b)", "relative_intensity": 57, "raman_active": false, "kinetic_energy": "O 99%", "motion": "stretches Ta–O"}, {"frequency_cm-1": 606, "symmetry": "Bg", "relative_intensity": null, "raman_active": true, "kinetic_energy": "O 99%", "motion": "stretches Ta–O"}, {"frequency_cm-1": 615, "symmetry": "Bg", "relative_intensity": null, "raman_active": true, "kinetic_energy": "O 99%", "motion": "stretches Ta–O"}, {"frequency_cm-1": 631, "symmetry": "Bu (⊥ b)", "relative_intensity": 100, "raman_active": false, "kinetic_energy": "O 96%", "motion": "stretches Ta–O"}, {"frequency_cm-1": 648, "symmetry": "Ag", "relative_intensity": null, "raman_active": true, "kinetic_energy": "O 99%", "motion": "stretches Ta–O"}, {"frequency_cm-1": 660, "symmetry": "Ag", "relative_intensity": null, "raman_active": true, "kinetic_energy": "O 97%", "motion": "stretches Ta–O"}, {"frequency_cm-1": 681, "symmetry": "Au (∥ b)", "relative_intensity": 0, "raman_active": false, "kinetic_energy": "O 96%", "motion": "stretches Ta–O"}, {"frequency_cm-1": 703, "symmetry": "Bg", "relative_intensity": null, "raman_active": true, "kinetic_energy": "O 97%", "motion": "stretches Ta–O"}, {"frequency_cm-1": 825, "symmetry": "Bu (⊥ b)", "relative_intensity": 93, "raman_active": false, "kinetic_energy": "O 98%", "motion": "stretches Ta–O"}, {"frequency_cm-1": 869, "symmetry": "Bg", "relative_intensity": null, "raman_active": true, "kinetic_energy": "O 100%", "motion": "stretches Ta–O"}, {"frequency_cm-1": 871, "symmetry": "Au (∥ b)", "relative_intensity": 0, "raman_active": false, "kinetic_energy": "O 100%", "motion": "stretches Ta–O"}, {"frequency_cm-1": 940, "symmetry": "Ag", "relative_intensity": null, "raman_active": true, "kinetic_energy": "O 97%", "motion": "stretches Ta–O"}, {"frequency_cm-1": 961, "symmetry": "Bg", "relative_intensity": null, "raman_active": true, "kinetic_energy": "O 99%", "motion": "stretches Ta–O"}]}}, "structure": {"cell": {"a": 5.261, "b": 7.449, "c": 8.221, "beta": 92.45}, "sites": [["Y", "2e", 0.034, 0.25, 0.4351], ["Ta", "2a", 0, 0, 0], ["Ta", "4f", 0.4724, 0.0076, 0.6978], ["O", "2e", 0.0994, 0.25, 0.979], ["O", "2e", 0.3357, 0.25, 0.6546], ["O", "2e", 0.4232, 0.25, 0.3126], ["O", "4f", 0.148, 0.5641, 0.7844], ["O", "4f", 0.2589, 0.5428, 0.467], ["O", "4f", 0.3254, 0.556, 0.1196]], "relaxed_in": "r²SCAN", "starting_structure": "a calculated one from the Materials Project"}, "ground_state": {"method": "r²SCAN", "program": "dft", "energy_above_hull_meV_per_atom": 1, "magnetic_order": "none"}, "notes_on_the_results": {"notes": ["The second strongest line, at 193 cm⁻¹, is 95% as strong as the strongest, so a small error could make them change places. No line or strength counts as a value, since the structure is unstable.", "The Born charges, as means over directions and each element's atoms, are 4.06 for Y, 7.15 for Ta and −2.83 for O.", "An imaginary frequency means that in r²SCAN the crystal would distort along that vibration. Moving the atoms along the vibration at 38i cm⁻¹ would lower the space group to P2_1.", "The remaining notes are on the crystal's structure and ground state.", "Learned potentials relaxed some other structures of this formula and put them higher, and DFT didn't calculate them, so one may still be lower."]}, "run_times": {"this_property": ["r²SCAN DFPT Γ-point phonons, permittivity and Born charges with their ground state (26 atoms, 36 k-points, 36-point k-mesh for the density and further k-points of its own for the field's response): 71 s on 16 vCPUs (AMD EPYC).", "r²SCAN DFPT Γ-point phonons with their ground state (26 atoms, 112 k-points): 2.3 min on 16 vCPUs (AMD EPYC).", "Together these used 56 vCPU-minutes."]}}